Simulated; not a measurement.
{"title": "an adsorbed MoO₂Cl taking Cl from the terrace, and leaving as MoO₂Cl₂, on Mo(110) with 1 Cl on the cell's terrace", "sort": "a metal adatom's uptake of a ligand, and its desorption", "process": "chemical etching, by neutral molecules or atoms in a vacuum, with no ions, light or solvent", "equation": "*MoO₂Cl + *Cl → MoO₂Cl₂(g)", "notation": "A star marks an atom or group that is bound to the metal, and (g) one molecule in the gas. The adatom is written with every ligand that touches it, whether or not that also touches the terrace.", "surface": "Mo(110), with one Mo adatom as *MoO₂Cl, and 1 further Cl on the terrace in each cell (0.9 per nm²). A learned potential relaxed 240 arrangements, and DFT 3 of the lowest that have just those ligands on the adatom, a further Cl near it and a whole terrace. The lowest that kept those ligands and the terrace in DFT is used, and another form may be lower.", "series": [{"series": "A metal's adatom takes a ligand from the terrace and desorbs (the element that it takes: Cl; the atoms of that element that it already has: 1; its other ligands, which are O atoms: 2; the atoms of that element on the cell's terrace: 1)", "what_changes": "the metal and its face", "here": "Mo on Mo(110)"}, {"series": "A metal's adatom takes a ligand from the terrace and desorbs (the metal and its face: Mo on Mo(110); the atoms of that element that it already has: 1; its other ligands, which are O atoms: 2; the atoms of that element on the cell's terrace: 1)", "what_changes": "the element that it takes", "here": "Cl"}, {"series": "A metal's adatom takes a ligand from the terrace and desorbs (the metal and its face: Mo on Mo(110); the element that it takes: Cl; its other ligands, which are O atoms: 2; the atoms of that element on the cell's terrace: 1)", "what_changes": "the atoms of that element that it already has", "here": 1}, {"series": "A metal's adatom takes a ligand from the terrace and desorbs (the metal and its face: Mo on Mo(110); the element that it takes: Cl; the atoms of that element that it already has: 1; the atoms of that element on the cell's terrace: 1)", "what_changes": "its other ligands, which are O atoms", "here": 2}, {"series": "A metal's adatom takes a ligand from the terrace and desorbs (the metal and its face: Mo on Mo(110); the element that it takes: Cl; the atoms of that element that it already has: 1; its other ligands, which are O atoms: 2)", "what_changes": "the atoms of that element on the cell's terrace", "here": 1}], "method": {"slab": "The slab was cut from the bulk crystal, with 4 atomic layers. The lowest 2 are held at the bulk's places. For this record DFT relaxed all but the 32 held atoms of the slab's 69 (Mo₆₅O₂Cl₂), in a periodic cell of 10.89 by 10.89 Å at 109° (1.12 nm²) that is 22.5 Å high.", "dft": "Plane-wave PAW DFT, with a cutoff of 540 eV (around which the plane waves fade out), a 3×3 mesh of k-points centred on Γ, Gaussian smearing of 0.2 eV and a dipole correction. Each gas is one molecule in a box, at the same cutoff. Structures were converged on r²SCAN+rVV10's own forces, to 0.03 eV/Å unless a doubt says otherwise, by our optimiser, in which a learned potential only chooses the next point. Each energy is then a single point with a search for lower electronic states, magnetic ones included. The values in rev-vdW-DF2 and RPBE are such single points on r²SCAN+rVV10's structures, and not those methods' own minima or saddles. RPBE has no dispersion term, so can put a state that dispersion binds, as it does a large adsorbed molecule, far too high.", "search": "Paths were searched with the potential PET-MAD (PET-MAD-S 1.6, learned from r²SCAN without spin), with D3(BJ) added. From 2 choices of reacting atoms it relaxed 94 poses with the bonds half made, tried to climb from 0 of them to saddles, and drove the bonds from 10 other starts, and found 10 paths, repeats included. The choices were of these sorts: with Cl pulled along the terrace; with Cl pulled off the terrace. 3 of the lowest paths were then tried in DFT. The record gives the lowest, preferring those without side reactions. Each saddle has a negative curvature in DFT, and was followed down on both sides. A lower path, or another reaction altogether, may exist. Beside those counts, a second search from 21 new starts, with another learned potential, offered DFT one further path. A further search with the first potential set a terrace's Cl down all around the group, and pulled it in from 5 places where it came to rest. That gave no path, or none that looked clearly better, for DFT to follow. The path leaves out a move of over 1 Å on the terrace. So a learned potential tried 260 hops, turns and uptakes, in search of a whole route, with any minima that the terrace's symmetry or an exchange of like atoms relates taken as one. DFT sized 1 route, by a few steps of relaxation at new minima, and across the proposed modes of new saddles.", "zero_point_terms": "They are harmonic, from the vibrations of 8 atoms at and around the reacting bonds, with all the others held.", "warnings": "The optimiser's points go through the program's interface for dynamics, which can warn of a trajectory's energy whenever the search jumps to an unrelated structure. A real change of electronic state at a given structure shows against its single point, and is then listed as a doubt."}, "known_errors": ["This sort of step hasn't been checked against measurements. In a related check of 14 measured bonds of H, O, Cl and I atoms to metals, r²SCAN+rVV10 overbound by a mean 12% (28% in the four with a halogen), where RPBE erred by 5%.", "In 25 such steps whose site and path were searched again, from other seeds and harder, the barrier moved by a mean 0.09 eV (16%). It fell by 0.1 to 0.2 eV in four, and rose by 0.1 to 0.5 eV in six. ", "Energies are electronic ones, extrapolated to no smearing, with no zero-point, thermal or entropy terms and no spin–orbit coupling. They hold for this slab and coverage, and the slab's size wasn't varied for this case.", "The adatom stands for one that a step edge, an ion or earlier etching has supplied, and the cost of making it isn't included. Real metals often etch through a thicker reacted layer, or as dimers and trimers, which weren't calculated."], "reacting_bonds": {"mechanism_searched": "The adatom binds one more Cl, which may also stay bound to the terrace. The path ends at the adsorbed MoO₂Cl₂, if that has a minimum, and the desorption is then given only as an energy.", "bonds_to_form": ["Mo65–Cl69"], "bonds_free_to_break_or_stay": ["Mo57–Cl69", "Mo58–Cl69", "Mo53–Cl69"]}, "outcome": "One saddle was found on the path. The step's largest rise is from the surface before the step to the products apart. The barrier counts from before a move of 1.7 Å to the path's start, whose own saddle wasn't located. At the path's end the new ligand is on 3 terrace atoms.", "values": [{"quantity": "barrier", "definition": "The energy of the saddle less that of the surface before the step. The path itself starts 0.59 eV above the latter, and no saddle between those two was converged.", "eV": {"r²SCAN+rVV10": 0.69, "rev-vdW-DF2": 0.66, "RPBE": 0.76}, "agreement": "The slab's 2 methods with dispersion span 0.03 eV, or 4% of r²SCAN+rVV10's value.", "zero_point_term_to_add_eV": {"r²SCAN+rVV10": -0.02}}, {"quantity": "reverse barrier", "definition": "The energy of the saddle less that of the path's end.", "eV": {"r²SCAN+rVV10": 0.03, "rev-vdW-DF2": 0.05, "RPBE": 0.03}, "agreement": "The slab's 2 methods with dispersion span 0.02 eV.", "zero_point_term_to_add_eV": {"r²SCAN+rVV10": -0.01}}, {"quantity": "largest rise", "definition": "Each method's own largest rise from one state to a later one, between the reactants and the products, among the states that it calculated. In r²SCAN+rVV10 it's from the surface before the step to the products apart.", "eV": {"r²SCAN+rVV10": 6.08, "rev-vdW-DF2": 5.43, "RPBE": 3.35}, "agreement": "The slab's 2 methods with dispersion span 0.65 eV, or 11% of r²SCAN+rVV10's value.", "zero_point_term_to_add_eV": {"r²SCAN+rVV10": 0.01}}, {"quantity": "reaction energy", "definition": "The energy of the products apart less that of the surface before the step. It's negative where the step releases energy. The surface after was relaxed from this path's end, and may not be in its lowest form.", "eV": {"r²SCAN+rVV10": 6.08, "rev-vdW-DF2": 5.43, "RPBE": 3.35}, "agreement": "The slab's 2 methods with dispersion agree on the sign, and span 0.65 eV, or 11% of r²SCAN+rVV10's value. RPBE, without dispersion, has the same sign as r²SCAN+rVV10.", "zero_point_term_to_add_eV": {"r²SCAN+rVV10": 0.01}}, {"quantity": "reaction energy before anything leaves", "definition": "The energy of the path's end less that of the surface before the step. The path's end may not be the adsorbed product's lowest form.", "eV": {"r²SCAN+rVV10": 0.66, "rev-vdW-DF2": 0.61, "RPBE": 0.73}, "agreement": "The slab's 2 methods with dispersion agree on the sign, and span 0.05 eV, or 8% of r²SCAN+rVV10's value. RPBE, without dispersion, has the same sign as r²SCAN+rVV10.", "zero_point_term_to_add_eV": {"r²SCAN+rVV10": -0.01}}, {"quantity": "desorption energy of what leaves", "definition": "The energy of the products apart less that of the path's end. It includes the surface's relaxation afterwards, and no barrier to it was searched for. The path's end may not be the adsorbed product's lowest form.", "eV": {"r²SCAN+rVV10": 5.42, "rev-vdW-DF2": 4.82, "RPBE": 2.62}, "agreement": "The slab's 2 methods with dispersion agree on the sign, and span 0.60 eV, or 11% of r²SCAN+rVV10's value. RPBE, without dispersion, has the same sign as r²SCAN+rVV10.", "zero_point_term_to_add_eV": {"r²SCAN+rVV10": 0.02}}, {"quantity": "reaction energy to the lowest adsorbed product found", "definition": "The energy of the lowest adsorbed product of a separate search, to which no path was calculated, less that of the surface before the step. In it the adatom is on 3 terrace atoms, and has O at 1.99 Å (on 2 terrace atoms), O at 2.14 Å (on 3 terrace atoms), Cl at 2.54 Å (on 2 terrace atoms) and Cl at 2.73 Å (on 3 terrace atoms).", "eV": {"r²SCAN+rVV10": 0.51, "rev-vdW-DF2": 0.44, "RPBE": 0.49}, "agreement": "The slab's 2 methods with dispersion agree on the sign, and span 0.07 eV, or 14% of r²SCAN+rVV10's value. RPBE, without dispersion, has the same sign as r²SCAN+rVV10."}, {"quantity": "desorption energy from the lowest adsorbed product found", "definition": "The energy of the products apart less that of this adsorbed product. No barrier to it was searched for.", "eV": {"r²SCAN+rVV10": 5.57, "rev-vdW-DF2": 4.99, "RPBE": 2.86}, "agreement": "The slab's 2 methods with dispersion agree on the sign, and span 0.58 eV, or 10% of r²SCAN+rVV10's value. RPBE, without dispersion, has the same sign as r²SCAN+rVV10."}], "rate_constants": {"about": "log₁₀ of rates in s⁻¹ over one saddle at one site, by harmonic transition-state theory. Each takes its method's energies, and r²SCAN+rVV10's quantum vibrations of the atoms that the zero-point terms cover, with those under 50 cm⁻¹ raised to that. The spread is that of the methods with dispersion. It isn't the whole error, since tunnelling, other paths, anharmonic motion and the other atoms' entropy are left out. None is given where a barrier is too low for the theory, or from a molecule that the method binds by under 3kT. They haven't been checked against measurements, and aren't rates of growth or etching.", "tables": [{"of": "From the surface before the step over the saddle. The products lie above this saddle, so the whole step can be far slower.", "rates": [{"celsius": 25, "log10_per_second": {"r²SCAN+rVV10": 1.4, "rev-vdW-DF2": 1.8, "RPBE": 0.2}, "spread_in_decades": 0.4}, {"celsius": 250, "log10_per_second": {"r²SCAN+rVV10": 6.3, "rev-vdW-DF2": 6.6, "RPBE": 5.7}, "spread_in_decades": 0.3}, {"celsius": 600, "log10_per_second": {"r²SCAN+rVV10": 9.0, "rev-vdW-DF2": 9.1, "RPBE": 8.6}, "spread_in_decades": 0.1}]}, {"of": "Backwards from the path's end over the saddle.", "rates": [{"celsius": 25, "log10_per_second": {"r²SCAN+rVV10": null, "rev-vdW-DF2": 11.6, "RPBE": null}}, {"celsius": 250, "log10_per_second": {"r²SCAN+rVV10": null, "rev-vdW-DF2": 12.0, "RPBE": null}}, {"celsius": 600, "log10_per_second": {"r²SCAN+rVV10": null, "rev-vdW-DF2": 12.2, "RPBE": null}}]}]}, "states": {"about": "All of these are r²SCAN+rVV10's, unless a key names another method. An atom's number is its place in the cell, and a bonded neighbour is any atom within about 1.3 times the sum of the covalent radii, which at a saddle can be a mere contact. Energies count from the surface before the step, with any arriving gas far away. An imaginary wavenumber is from DFT's curvature along a direction that the optimiser's model gave, so its size is a lower limit. Where a molecule has no bound empty level, its LUMO is a state of its box. A d band's centre is taken from 10 eV below the Fermi level to 5 eV above. The dipole is the whole cell's, and is positive where its positive end is on top.", "in_order": [{"state": "the surface before the step", "is": "a minimum", "energy_eV": 0.0, "lengths_Å": {"Mo65–Cl69": 4.84, "Mo57–Cl69": 2.51, "Mo58–Cl69": 2.57, "Mo53–Cl69": 2.56}, "bonded_neighbours_Å": {"Mo53": "Cl69 2.56, 10 Mo at 2.60 to 3.15", "Mo57": "Cl69 2.51, 10 Mo at 2.60 to 3.18", "Mo58": "Cl69 2.57, 10 Mo at 2.61 to 3.23", "Mo65": "O66 2.17, O67 2.18, Cl68 2.35, Mo50 2.45, Mo61 2.45, Mo62 2.73, Mo49 3.08", "Cl69": "Mo57 2.51, Mo53 2.56, Mo58 2.57"}, "bader_charges_e": {"Mo53": 0.12, "Mo57": 0.14, "Mo58": 0.1, "Mo65": 0.84, "Cl69": -0.64}, "work_function_eV": 4.42, "d_band_centres_from_the_fermi_level_eV": {"Mo53": -0.46, "Mo57": -0.42, "Mo58": -0.41, "Mo65": -0.47}, "dipole_e_Å": 0.25}, {"state": "the path's start", "is": "a minimum", "energy_eV": 0.59, "lengths_Å": {"Mo65–Cl69": 3.52, "Mo57–Cl69": 2.56, "Mo58–Cl69": 2.48, "Mo53–Cl69": 3.88}, "other_bonds_since_the_reactants": "Mo51–Cl68 and Mo62–Cl69 formed"}, {"state": "the saddle", "is": "a saddle", "energy_eV": 0.69, "lengths_Å": {"Mo65–Cl69": 2.81, "Mo57–Cl69": 2.59, "Mo58–Cl69": 2.92, "Mo53–Cl69": 4.23}, "angles_deg": {"Mo57–Cl69–Mo65": 99, "Mo58–Cl69–Mo65": 119, "Mo53–Cl69–Mo65": 137}, "imaginary_wavenumber_per_cm": 69, "bonded_neighbours_Å": {"Mo53": "10 Mo at 2.62 to 3.15", "Mo57": "Cl69 2.59, 10 Mo at 2.64 to 3.15", "Mo58": "10 Mo at 2.65 to 3.21, Cl69 2.92", "Mo65": "O67 2.17, O66 2.23, Mo61 2.47, Mo50 2.47, Mo62 2.66, Mo49 3.08, Cl68 2.57, Cl69 2.81", "Cl69": "Mo57 2.59, Mo62 2.63, Mo65 2.81, Mo58 2.92"}, "bader_charges_e": {"Mo53": -0.05, "Mo57": 0.1, "Mo58": 0.0, "Mo65": 0.82, "Cl69": -0.65}, "work_function_eV": 4.32, "dipole_e_Å": 0.3, "other_bonds_since_the_reactants": "Mo51–Cl68 and Mo62–Cl69 formed"}, {"state": "the path's end", "is": "a minimum", "energy_eV": 0.66, "lengths_Å": {"Mo65–Cl69": 2.53, "Mo57–Cl69": 2.66, "Mo58–Cl69": 3.58, "Mo53–Cl69": 4.61}, "bonded_neighbours_Å": {"Mo53": "10 Mo at 2.61 to 3.15", "Mo57": "10 Mo at 2.63 to 3.15, Cl69 2.66", "Mo58": "10 Mo at 2.62 to 3.18", "Mo65": "O67 2.15, O66 2.15, Mo50 2.48, Mo61 2.48, Mo49 2.77, Mo62 2.79, Cl69 2.53, Cl68 2.53", "Cl69": "Mo65 2.53, Mo57 2.66, Mo62 2.73, Mo61 2.84"}, "bader_charges_e": {"Mo53": -0.04, "Mo57": 0.06, "Mo58": -0.07, "Mo65": 0.88, "Cl69": -0.64}, "work_function_eV": 4.29, "dipole_e_Å": 0.32, "other_bonds_since_the_reactants": "Mo50–Cl68, Mo51–Cl68, Mo61–Cl69 and Mo62–Cl69 formed"}, {"state": "the surface after the step", "is": "a minimum", "bonded_neighbours_Å": {"Mo53": "10 Mo at 2.65 to 3.14", "Mo57": "10 Mo at 2.65 to 3.14", "Mo58": "10 Mo at 2.65 to 3.14"}, "bader_charges_e": {"Mo53": -0.07, "Mo57": -0.07, "Mo58": -0.07}, "work_function_eV": 4.74, "dipole_e_Å": 0.08}, {"state": "the leaving gas", "is": "a molecule of MoO₂Cl₂", "lengths_Å": {"Mo65–Cl69": 2.25}, "bonded_neighbours_Å": {"Mo65": "O67 1.68, O66 1.68, Cl68 2.25, Cl69 2.25", "Cl69": "Mo65 2.25"}, "bader_charges_e": {"Mo65": 2.46, "Cl69": -0.48}, "homo_lumo_gap_eV": {"r²SCAN+rVV10": 4.18}}]}, "structures": {"about": "Positions in Å of the reacting groups and the atoms that hold them, with the vacuum along +z. The minima and saddles are r²SCAN+rVV10's. The slab is periodic in its plane, so two bonded atoms may be printed a cell apart.", "the path's start": "Mo49 3.77 5.03 12.74; Mo50 2.73 7.74 12.52; Mo51 1.82 10.21 12.65; Mo53 6.40 5.05 12.54; Mo54 5.43 7.64 12.69; Mo57 -1.74 5.10 12.65; Mo58 -2.85 7.75 12.63; Mo61 0.87 5.14 12.57; Mo62 0.04 7.66 12.77; Mo64 1.87 2.63 12.72; Mo65 1.83 6.47 14.42; O66 2.21 4.35 14.00; O67 3.90 6.75 13.98; Cl68 1.14 8.84 14.90; Cl69 -1.68 6.77 14.60", "the saddle": "Mo49 3.77 5.03 12.76; Mo50 2.71 7.74 12.52; Mo51 1.84 10.23 12.64; Mo53 6.40 5.06 12.57; Mo54 5.42 7.62 12.71; Mo57 -1.77 5.11 12.63; Mo58 -2.80 7.72 12.64; Mo61 0.87 5.14 12.53; Mo62 0.01 7.70 12.67; Mo64 1.86 2.64 12.73; Mo65 1.65 6.53 14.41; O66 2.17 4.41 14.00; O67 3.78 6.72 14.01; Cl68 1.03 8.99 14.83; Cl69 -1.14 6.51 14.71", "the path's end": "Mo49 3.70 5.09 12.75; Mo50 2.76 7.79 12.56; Mo51 1.82 10.25 12.64; Mo53 6.41 5.07 12.56; Mo54 5.44 7.65 12.71; Mo57 -1.80 5.13 12.64; Mo58 -2.79 7.72 12.58; Mo61 0.84 5.07 12.56; Mo62 0.06 7.66 12.73; Mo64 1.86 2.58 12.71; Mo65 1.88 6.37 14.40; O66 2.17 4.27 14.00; O67 3.95 6.80 14.00; Cl68 1.39 8.81 14.83; Cl69 -0.58 6.03 14.83"}, "run_times": ["search for an adatom's site with the learned potential PET-MAD and D3(BJ), 2 runs (69 atoms): 408 to 630 s each on 16 vCPUs (AMD EPYC, Intel Xeon).", "r²SCAN+rVV10 relaxation, with the learned potential PET-MAD choosing the steps, 8 runs (64 to 69 atoms): 169 to 262 s each on 16 vCPUs (AMD EPYC, Intel Xeon).", "r²SCAN+rVV10 single point, with a search for lower electronic states, 11 runs (64 to 69 atoms): 587 to 925 s each on 16 vCPUs (AMD EPYC, Intel Xeon).", "r²SCAN+rVV10 relaxations of a molecule in the DFT code, from several shapes and spins (5 atoms): 198 s on 8 vCPUs (AMD EPYC).", "search for the step's paths with the learned potential PET-MAD and D3(BJ) (69 atoms): 554 s on 16 vCPUs (AMD EPYC).", "starts for a second search with the learned potential PET-MAD and D3(BJ) (69 atoms): 475 s on 8 vCPUs (AMD EPYC).", "searches for saddles and their ends with a learned potential, and not DFT, 6 runs (69 atoms): 42 to 189 s each on one shared H100.", "single points on a second search's paths with the learned potential PET-MAD and D3(BJ) (69 atoms): 38 s on 4 vCPUs (AMD EPYC).", "r²SCAN+rVV10 search for saddles and their ends in the DFT code, with the learned potential PET-MAD choosing the steps (69 atoms): 1,552 s on 16 vCPUs (AMD EPYC).", "r²SCAN+rVV10 relaxation of a molecule in the DFT code, with the learned potential PET-MAD choosing the steps, 2 runs (5 atoms): 30 to 33 s each on 8 vCPUs (AMD EPYC).", "r²SCAN+rVV10 single point of a molecule in the DFT code, with a search for lower electronic states, 2 runs (5 atoms): 44 to 46 s each on 8 vCPUs (AMD EPYC).", "rev-vdW-DF2 single point of a molecule in the DFT code, with a search for lower electronic states (5 atoms): 24 s on 8 vCPUs (AMD EPYC).", "RPBE single point of a molecule in the DFT code, with a search for lower electronic states (5 atoms): 13 s on 8 vCPUs (AMD EPYC).", "rev-vdW-DF2 single point, with a search for lower electronic states, 2 runs (69 atoms): 268 to 385 s each on 16 vCPUs (AMD EPYC, Intel Xeon).", "RPBE single point, with a search for lower electronic states, 2 runs (69 atoms): 338 to 524 s each on 16 vCPUs (AMD EPYC, Intel Xeon).", "rev-vdW-DF2 single points on 3 structures in the DFT code, with a search for lower electronic states (69 atoms): 902 s on 16 vCPUs (AMD EPYC).", "RPBE single points on 3 structures in the DFT code, with a search for lower electronic states (69 atoms): 1,013 s on 16 vCPUs (AMD EPYC).", "r²SCAN+rVV10 force constants by finite differences in the DFT code, 4 runs (64 to 69 atoms): 566 to 2,655 s each on 16 vCPUs (AMD EPYC, Intel Xeon).", "r²SCAN+rVV10 force constants by finite differences in the DFT code (5 atoms): 94 s on 8 vCPUs (AMD EPYC).", "search for paths from an adatom's other sides with the learned potential PET-MAD and D3(BJ) (69 atoms): 363 s on 16 vCPUs (Intel Xeon).", "relaxations with a learned potential, and not DFT (69 atoms): 1 s on one shared H100.", "r²SCAN+rVV10 rough relaxation of a proposed saddle across its mode in the DFT code, with the learned potential PET-MAD choosing the steps (69 atoms): 93 s on 16 vCPUs (AMD EPYC)."]}